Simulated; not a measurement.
{"kind": "a ferroelectric domain wall's energy and its barrier to moving", "material": "CuI", "phase": "wurtzite (P6₃mc), whose non-polar parent has flat hexagonal layers. That phase is assumed, and needn't be the stable one, nor switch in practice", "condition": "a bulk crystal strained across its polar axis, by −3% in both directions, with c relaxed, as in a film", "wall": "180° wall on (10-10), the zigzag inversion boundary IDB*", "method": "Plane-wave PAW DFT at 0 K, with no applied field and no zero-point energy, in our DFT code, whose builds are named with the runs below. The main method is r²SCAN+rVV10, on whose forces the structures were relaxed. The periodic cell has 36 sites and two walls, and is 32 Å long. Its first two vectors are the single domain's, and its third was free, under that domain's own stress, so that the energies are enthalpies. The two domains were joined at a plane and relaxed, from 3 starts. The learned potential PET-MAD then relaxed 15 shaken or shifted copies of one wall, and DFT tried 2 of the other forms that it found. In these soft halides the lower structures that such a search finds are mostly no single flat wall, as further rows reverse or cations leave their columns, though some are another form of one. So the wall was kept as the plain join relaxed, in every method. The step is a climbing elastic band of 9 images, on which one wall moves by 3.54 Å to its next like place, everywhere at once. PET-MAD relaxed 4 starting paths, and DFT 1 of them, with steps that the potential proposed. All that was done again in r²SCAN and PBEsol, each from its own relaxed crystal. The values in LDA and HSE06 are single points on the main method's structures, stretched to each one's own lattice, which tend to agree better than separate relaxations would. Our DFT code's energies are on a 3×4×1 k-mesh through Γ, where the relaxations had it shifted, at a cutoff of 450 eV (360 in HSE06). Its search for lower electronic states was on for each of those points, which were closed shells, without spin. A real wall moves far more easily, by small nuclei and with the help of heat.", "numerical_checks": "In a few early wurtzites and PbTiO₃, VASP's wall energies and barriers on the same structures lay within 3% of these. In 19 walls a search three times as wide changed no energy by over 0.1%, and lowered no barrier by over 3.4 mJ/m² (7%). In short cells of 17 wurtzites and PbTiO₃ the RPA's wall energies lay 3 to 14% over r²SCAN's, and its barriers within 9%. In AgI, CuI and CuBr its energies were 25 to 290% higher, and its barriers up to 41%. In nine fluorites its energies lay within 3%, but for the Pbca wall's, which were about 10 mJ/m² (35 to 71%) lower, and its barriers were up to 54% higher. In longer cells GaN's values moved by under 1%, and the energy and barrier of PbTiO₃'s 90° wall by 1.5 and 11%.", "series": ["The 180° wall on (10-10), the zigzag inversion boundary IDB*, in bulk CuI that is strained across its polar axis, changing the biaxial strain"], "lab_check": "No measured barrier or binding energy was found, nor any directly measured wall energy, so those are unchecked. The main method met five of six marks on walls' structure and gap, which were set beforehand. At GaN's (10-10) wall one domain's Ga layers lie 7.5 pm along c from the other's N layers, against a measured 8 ± 1 (7% less), and the wall expands by 4.7 pm, against 0 ± 4, which is the miss (1.7% of the planes' spacing; Labat et al., doi:10.1021/acsnano.5b03857). That plane is lower than (11-20), as is seen. The gap there is unchanged within 0.4%, where luminescence suggests a fall of 0.55% (arXiv:1607.04036). That met its mark only barely, so small changes of a gap shouldn't be trusted. In GaN with 31% Sc, the steps between facing columns are 2% larger for the metals, and 15% smaller for N, than those imaged in a film that its authors modelled at that share (arXiv:2312.08645).", "doubts": ["Some of these results are doubtful; see the notes after them."], "wall_energy_mJ_per_m2": {"r²SCAN+rVV10": 12.4, "r²SCAN": 21.2, "PBEsol": 14.8, "LDA": 15.9, "HSE06": 63.5}, "lower_structures_that_aren't_counted": "The search, or a dip in a band, lowered the cell by 116 mJ/m² in r²SCAN+rVV10, 84 mJ/m² in r²SCAN and 130 mJ/m² in PBEsol, so the plain join is only metastable there.", "barrier_to_one_step_mJ_per_m2": {"r²SCAN": 128.6}, "agreement": "The methods agree on the sign of the wall's energy, and span 80% of the largest value. Only r²SCAN gave the barrier.", "frame": "The wall lies in the xy plane, with the domain A above it and B below, and a step moves it upwards, so that B grows. From the non-polar parent, A's cations are shifted against its anions towards +x, and B's towards −x, and at a 90° wall both towards +z as well. A row is a line of atoms along x.", "in_r²SCAN+rVV10": {"single_domain": {"lattice_Å": {"a": 4.084, "c": 7.121}, "tensile_stress_GPa": {"a": -2.7, "c": 0.0}, "change_of_polarisation_as_the_wall_passes_by_Berry_phases_µC_per_cm2": 58.5}, "expansion_across_the_wall_pm": -10, "offset_of_A's_cation_lattice_from_B's_along_x_and_y_pm": [241, 0], "rows_across_the_wall": {"columns": "element, height above the wall (Å), shift along x (Å) from the middle of its three anions in the basal plane and the two along c", "rows": ["Cu -5.9 -1.007", "Cu -4.7 -1.012", "Cu -2.4 -1.000", "Cu -1.2 -1.084", "Cu 1.2 1.085", "Cu 2.4 1.000", "Cu 4.7 1.012", "Cu 5.9 1.007", "Cu 8.3 1.008"]}, "bonds_and_charges": {"about": "An ion's neighbours are the counter-ions within 1.27 times the mean of its three shortest bonds.", "in_a_domain": {"Cu": {"ions_by_number_of_neighbours": {"4": 2}, "shortest_mean_longest_bond_Å": [2.553, 2.561, 2.567], "least_and_most_Bader_charge": [0.36, 0.36]}, "I": {"least_and_most_Bader_charge": [-0.36, -0.36]}}, "within_2.9_Å_of_the_wall": {"Cu": {"ions_by_number_of_neighbours": {"4": 4}, "shortest_mean_longest_bond_Å": [2.552, 2.572, 2.638], "least_and_most_Bader_charge": [0.34, 0.36]}, "I": {"least_and_most_Bader_charge": [-0.36, -0.35]}}}}, "in_r²SCAN": {"lattice_Å": {"a": 4.116, "c": 7.155}, "tensile_stress_GPa": {"a": -2.6, "c": 0.0}, "change_of_polarisation_as_the_wall_passes_by_Berry_phases_µC_per_cm2": 57.2}, "in_PBEsol": {"lattice_Å": {"a": 4.062, "c": 7.064}, "tensile_stress_GPa": {"a": -2.8, "c": 0.0}, "change_of_polarisation_as_the_wall_passes_by_Berry_phases_µC_per_cm2": 58.6}, "band_edges": {"about": "On the k-mesh, with the potentials lined up in the middles of the domains.", "r²SCAN+rVV10": {"gap_of_a_single_domain_eV": 1.716, "gap_of_the_cell_with_walls_eV": 1.647, "shifts_of_its_valence_and_conduction_edges_eV": [-0.03, -0.1]}, "HSE06": {"gap_of_a_single_domain_eV": 2.613, "gap_of_the_cell_with_walls_eV": 2.528, "shifts_of_its_valence_and_conduction_edges_eV": [-0.02, -0.1]}}, "structure_in_r²SCAN+rVV10": {"about": "The atoms within 5.5 Å of the plane where the domains were joined, in Å.", "cell": [[7.121, 0.0, 0.0], [0.0, 4.084, 0.0], [0.0, 2.039, 31.639]], "atoms": ["Cu 2.278 0.002 -4.674", "I -0.274 0.002 -4.666", "Cu -1.262 0.001 -2.294", "I 3.305 0.002 -2.322", "Cu 2.290 2.044 -1.122", "I -0.263 2.043 -1.133", "Cu 1.112 2.041 1.119", "I 3.665 2.041 1.129", "Cu 4.664 4.083 2.291", "I 0.097 4.083 2.318", "Cu 1.124 4.083 4.670", "I 3.676 4.083 4.663"]}, "notes_on_the_results": {"doubts": ["The values are those of the plain join, though the search found a lower structure in at least one functional.", "In r²SCAN+rVV10: The band passes a form that lies at least 145 meV below both its ends (36% of its height), which the values leave out. With so deep a dip, the band is given no barrier.", "In r²SCAN: The band passes a form that lies at least 100 meV below both its ends (30% of its height), which the values leave out.", "In PBEsol: The band passes a form that lies at least 157 meV below both its ends (37% of its height), which the values leave out. With so deep a dip, the band is given no barrier.", "A barrier is its band's top over that join, and the images can step over a well. "]}, "run_times": ["r²SCAN+rVV10 relaxation of the unit cell in our DFT code, with starts or steps proposed by the learned potential PET-MAD, and its Berry phases, 2 runs (4 atoms): 41 to 233 s each on 8 vCPUs (AMD EPYC, Intel Xeon).", "r²SCAN+rVV10 relaxations and elastic bands of a clean wall in our DFT code, with starts or steps proposed by the learned potential PET-MAD, 2 runs (36 atoms): 406 to 1,363 s each on 16 vCPUs (AMD EPYC).", "r²SCAN+rVV10 single points in our DFT code, with a search for lower electronic states (36 atoms): 141 s on 16 vCPUs (AMD EPYC).", "LDA relaxation of the unit cell in our DFT code, with starts or steps proposed by the learned potential PET-MAD, and its Berry phases, 2 runs (4 atoms): 45 to 68 s each on 8 vCPUs (AMD EPYC).", "LDA single points in our DFT code, with a search for lower electronic states (36 atoms): 25 s on 16 vCPUs (AMD EPYC).", "HSE06 relaxation of the unit cell in our DFT code, with starts or steps proposed by the learned potential PET-MAD, 2 runs (4 atoms): 33 to 43 s each on 8 vCPUs (AMD EPYC).", "HSE06 single points in our DFT code, with a search for lower electronic states (36 atoms): 28 s on one H100.", "r²SCAN relaxation of the unit cell in our DFT code, with starts or steps proposed by the learned potential PET-MAD, and its Berry phases, 2 runs (4 atoms): 56 to 236 s each on 8 vCPUs (AMD EPYC, Intel Xeon).", "r²SCAN relaxations and elastic bands of a clean wall in our DFT code, with starts or steps proposed by the learned potential PET-MAD, 2 runs (36 atoms): 520 to 1,068 s each on 16 vCPUs (AMD EPYC).", "r²SCAN single points in our DFT code, with a search for lower electronic states (36 atoms): 155 s on 16 vCPUs (Intel Xeon).", "PBEsol relaxation of the unit cell in our DFT code, with starts or steps proposed by the learned potential PET-MAD, and its Berry phases, 2 runs (4 atoms): 56 to 235 s each on 8 vCPUs (AMD EPYC, Intel Xeon).", "PBEsol relaxations and elastic bands of a clean wall in our DFT code, with starts or steps proposed by the learned potential PET-MAD, 2 runs (36 atoms): 518 to 2,161 s each on 16 vCPUs (AMD EPYC, Intel Xeon).", "PBEsol single points in our DFT code, with a search for lower electronic states (36 atoms): 41 s on 16 vCPUs (Intel Xeon 6975P-C)."]}